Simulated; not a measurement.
{"title": "GeH₄(g) + H* → GeH₃* + H₂(g), at a surface Ge atom on H-covered Ge(001)-2×1", "sort": "exchange with a surface group", "process": "epitaxy on Ge from the vapour, or its doping, pretreatment or contamination", "equation": "GeH₄(g) + H* → GeH₃* + H₂(g)", "surface": "H-covered Ge(001)-2×1: rows of dimers, eight to a cell. Each dangling bond bears H. The site is a surface Ge atom. In the equation, * marks a group on the surface.", "molecules": ["germane"], "series": [{"series": "exchange with a surface group, as the crystal changes (reaction: GeH₄(g) + H* → GeH₃* + H₂(g); face: (001)-2×1; cover of the other sites: H)", "what_changes": "the crystal", "here": "Ge, at a surface Ge atom"}, {"series": "exchange with a surface group, as the reaction changes (crystal: Ge; face: (001)-2×1; cover of the other sites: H; at a surface Ge atom)", "what_changes": "the reaction", "here": "GeH₄(g) + H* → GeH₃* + H₂(g)"}, {"series": "exchange with a surface group, as the face changes (reaction: GeH₄(g) + H* → GeH₃* + H₂(g); crystal: Ge; cover of the other sites: H; at a surface Ge atom)", "what_changes": "the face", "here": "(001)-2×1"}, {"series": "exchange with a surface group, as the site's atoms change (reaction: GeH₄(g) + H* → GeH₃* + H₂(g); crystal: Ge; face: (001)-2×1; cover of the other sites: H)", "what_changes": "the site's atoms", "here": "at a surface Ge atom"}], "method": {"slab": "The slab has 7 atomic layers, and was built at the bulk's r²SCAN+rVV10 lattice constants. Its lowest two layers are held, as is the underside's ending of H. The top's reconstruction and cover were chosen, and weren't tested against others. For this record DFT relaxed all but the 64 held atoms of the slab's 160 (Ge₁₁₂H₄₈), in a periodic cell of 16.00 by 16.00 Å at 90° (2.56 nm²) that is 30 Å high.", "dft": "Plane-wave PAW DFT in our DFT code, with a cutoff of 510 eV (around which the plane waves fade out), the single k-point (0.25, 0.25), Gaussian smearing of 0.02 eV and a dipole correction. Each gas is one molecule in a box, at the same cutoff. Structures were converged on r²SCAN+rVV10's own forces, to 0.03 eV/Å unless a doubt says otherwise, by our optimiser, in which a learned potential only chooses the next point. Each energy is then a single point with a search for lower electronic states, magnetic ones included. The values in HSE06-D3(BJ), rev-vdW-DF2, RPBE and ωB97M-V are such single points on r²SCAN+rVV10's structures, and not those methods' own minima or saddles. RPBE has no dispersion term, so can put a state that dispersion binds, as it does a large adsorbed molecule, far too high.", "search": "Paths were searched with the potential PET-MAD (PET-MAD-S 1.6, learned from r²SCAN without spin), with D3(BJ) added. From 2 choices of reacting atoms it relaxed 112 poses with the bonds half made, tried to climb from 19 of them to saddles, and drove the bonds from 10 other starts, and found 3 paths, repeats included. The choices were of these sorts: the two bonds swap partners; the molecule's Ge atom gives one of its own H atoms to the leaving group, and takes the surface's. 3 of the lowest paths were then tried in DFT. The record gives one that runs downhill from the gas if there is one, and otherwise the lowest, preferring those without side reactions. Each saddle has a negative curvature in DFT, and was followed down on both sides. A lower path, or another reaction altogether, may exist. Any barrier between the gas and the path's start wasn't searched for in DFT.", "zero_point_terms": "They are harmonic, from the vibrations of 11 atoms at and around the reacting bonds, with all the others held. Each is for r²SCAN+rVV10's own states, and needn't suit a method whose value is between others.", "warnings": "The optimiser's points go through the program's interface for dynamics, which can warn of a trajectory's energy whenever the search jumps to an unrelated structure. A real change of electronic state at a given structure shows against its single point, and is then listed as a doubt."}, "known_errors": ["This sort of step hasn't been checked against measurements. Where 17 of our saddles' energies from the gas were set against experiments, mostly for small molecules on silicon and metals, r²SCAN+rVV10 was off by 0.38 eV on average (70% of their mean size), and too low in 16. On the same structures the error was 0.30 eV (55%) in rev-vdW-DF2, 0.28 eV (51%) in RPBE.", "In 94 random steps of this kind, a second search with two to four times the tries found a path more than 0.1 eV lower, or one with no barrier, in 6, where barriers averaged 1.0 eV. Six slower ones hadn't ended, and neither search can find a mechanism that wasn't among its routes.", "On our structures, mostly of non-metals, VASP's single points repeated 133 of r²SCAN+rVV10's barriers to 0.008 eV on average (1% of their mean size), and 159 reaction energies to 0.012 eV (1%). A finer k-mesh moved such values by under 0.01 eV on average (under 1%), and by 0.17 eV at most.", "Energies are electronic ones, extrapolated to no smearing, with no zero-point, thermal or entropy terms and no spin–orbit coupling. They hold for this slab and coverage, and the slab's size wasn't varied for this case."], "doubts": ["Some of these results are doubtful; see the notes after them."], "reacting_bonds": {"site_and_mechanism": "the molecule's Ge atom gives one of its own H atoms to the leaving group, and takes the surface's", "bonds_to_form": ["Ge161–Ge11", "Ge161–H159", "H163–H162"], "bonds_to_break": ["Ge161–H162", "Ge161–H163", "Ge11–H159"]}, "outcome": "Three saddles were found on the path.", "values": [{"quantity": "barrier", "definition": "The energy of saddle 1 less that of the path's start. It's the path's largest rise from a minimum to a later saddle.", "eV": {"r²SCAN+rVV10": 2.08, "HSE06-D3(BJ)": 2.15, "rev-vdW-DF2": 1.93, "RPBE": 2.0, "ωB97M-V": 2.26}, "agreement": "The slab's 4 methods with dispersion span 0.33 eV, or 16% of r²SCAN+rVV10's value.", "zero_point_term_to_add_eV": {"r²SCAN+rVV10": -0.12}}, {"quantity": "saddle's energy from the gas", "definition": "The energy of saddle 1 less that of the reactants apart. It's negative where the saddle lies below the gas's level.", "eV": {"r²SCAN+rVV10": 1.87, "HSE06-D3(BJ)": 1.83, "rev-vdW-DF2": 1.74, "RPBE": 2.18, "ωB97M-V": 1.97}, "agreement": "The slab's 4 methods with dispersion agree on the sign, and span 0.23 eV, or 12% of r²SCAN+rVV10's value. RPBE, without dispersion, has the same sign as r²SCAN+rVV10.", "zero_point_term_to_add_eV": {"r²SCAN+rVV10": -0.09}}, {"quantity": "reverse barrier", "definition": "The energy of saddle 1 less that of the path's end. It's the largest such rise on the way back from the path's end.", "eV": {"r²SCAN+rVV10": 2.35, "HSE06-D3(BJ)": 2.44, "rev-vdW-DF2": 2.25, "RPBE": 2.29, "ωB97M-V": 2.46}, "agreement": "The slab's 4 methods with dispersion span 0.21 eV, or 9% of r²SCAN+rVV10's value.", "zero_point_term_to_add_eV": {"r²SCAN+rVV10": -0.06}}, {"quantity": "largest rise", "definition": "Each method's own largest rise from one state to a later one, between the reactants and the products, among the states that it calculated. In r²SCAN+rVV10 it's from the path's start to saddle 1.", "eV": {"r²SCAN+rVV10": 2.08, "HSE06-D3(BJ)": 2.15, "rev-vdW-DF2": 1.93, "RPBE": 2.18, "ωB97M-V": 2.26}, "agreement": "The slab's 4 methods with dispersion span 0.33 eV, or 16% of r²SCAN+rVV10's value.", "zero_point_term_to_add_eV": {"r²SCAN+rVV10": -0.12}}, {"quantity": "adsorption energy", "definition": "The energy of the path's start less that of the reactants apart. It's negative where the gas binds, before it reacts. Only places near the reacting sites were searched.", "eV": {"r²SCAN+rVV10": -0.21, "HSE06-D3(BJ)": -0.32, "rev-vdW-DF2": -0.19, "RPBE": 0.18, "ωB97M-V": -0.28}, "agreement": "The slab's 4 methods with dispersion agree on the sign, and span 0.13 eV, or 62% of r²SCAN+rVV10's value. RPBE, without dispersion, has the opposite sign to r²SCAN+rVV10.", "zero_point_term_to_add_eV": {"r²SCAN+rVV10": 0.03}}, {"quantity": "reaction energy", "definition": "The energy of the products apart less that of the reactants apart. It's negative where the step releases energy. The surface after was relaxed from this path's end, and may not be in its lowest form.", "eV": {"r²SCAN+rVV10": -0.43, "HSE06-D3(BJ)": -0.53, "rev-vdW-DF2": -0.47, "RPBE": -0.24, "ωB97M-V": -0.39}, "agreement": "The slab's 4 methods with dispersion agree on the sign, and span 0.14 eV, or 33% of r²SCAN+rVV10's value. RPBE, without dispersion, has the same sign as r²SCAN+rVV10.", "zero_point_term_to_add_eV": {"r²SCAN+rVV10": -0.1}}, {"quantity": "reaction energy before anything leaves", "definition": "The energy of the path's end less that of the reactants apart.", "eV": {"r²SCAN+rVV10": -0.48, "HSE06-D3(BJ)": -0.61, "rev-vdW-DF2": -0.5, "RPBE": -0.11, "ωB97M-V": -0.48}, "agreement": "The slab's 4 methods with dispersion agree on the sign, and span 0.13 eV, or 27% of r²SCAN+rVV10's value. RPBE, without dispersion, has the same sign as r²SCAN+rVV10.", "zero_point_term_to_add_eV": {"r²SCAN+rVV10": -0.03}}, {"quantity": "desorption energy of what leaves", "definition": "The energy of the products apart less that of the path's end. It includes the surface's relaxation afterwards, and no barrier to it was searched for.", "eV": {"r²SCAN+rVV10": 0.05, "HSE06-D3(BJ)": 0.08, "rev-vdW-DF2": 0.03, "RPBE": -0.13, "ωB97M-V": 0.1}, "agreement": "The slab's 4 methods with dispersion agree on the sign, and span 0.07 eV. RPBE, without dispersion, has the opposite sign to r²SCAN+rVV10.", "zero_point_term_to_add_eV": {"r²SCAN+rVV10": -0.07}}], "rate_constants": {"about": "log₁₀ of rates in s⁻¹ over one saddle at one site, by harmonic transition-state theory. Each takes its method's energies, and r²SCAN+rVV10's quantum vibrations of the atoms that the zero-point terms cover, with those under 50 cm⁻¹ raised to that. The spread is that of the methods with dispersion. It isn't the whole error, since tunnelling, other paths, anharmonic motion and the other atoms' entropy are left out. None is given where a barrier is too low for the theory, or from a molecule that the method binds by under 3kT. They haven't been checked against measurements, and aren't rates of growth or etching.", "tables": [{"of": "From the gas over saddle 1. It's for a free site and an ideal gas at 1 Torr, and holds while adsorbed molecules mostly desorb again. None is given where they would mostly fill the site.", "rates": [{"celsius": 300, "log10_per_second": {"r²SCAN+rVV10": -11.6, "HSE06-D3(BJ)": -11.3, "rev-vdW-DF2": -10.6, "RPBE": -14.4, "ωB97M-V": -12.6}, "spread_in_decades": 2.0}, {"celsius": 400, "log10_per_second": {"r²SCAN+rVV10": -9.2, "HSE06-D3(BJ)": -8.9, "rev-vdW-DF2": -8.2, "RPBE": -11.5, "ωB97M-V": -10.0}, "spread_in_decades": 1.8}, {"celsius": 500, "log10_per_second": {"r²SCAN+rVV10": -7.3, "HSE06-D3(BJ)": -7.1, "rev-vdW-DF2": -6.5, "RPBE": -9.3, "ωB97M-V": -8.0}, "spread_in_decades": 1.5}]}, {"of": "From the path's start over saddle 1. The molecule can desorb instead, so this doesn't rank gases by how readily they react.", "rates": [{"celsius": 300, "log10_per_second": {"r²SCAN+rVV10": -3.9, "HSE06-D3(BJ)": -4.6, "rev-vdW-DF2": -2.7, "RPBE": null, "ωB97M-V": -5.5}, "spread_in_decades": 2.8}, {"celsius": 400, "log10_per_second": {"r²SCAN+rVV10": -1.3, "HSE06-D3(BJ)": -1.9, "rev-vdW-DF2": null, "RPBE": null, "ωB97M-V": -2.7}}, {"celsius": 500, "log10_per_second": {"r²SCAN+rVV10": null, "HSE06-D3(BJ)": 0.1, "rev-vdW-DF2": null, "RPBE": null, "ωB97M-V": -0.5}}]}]}, "notes": ["Where two minima follow each other on the path, the saddle between them wasn't located. They can differ in conformation or in bonding."], "states": {"about": "All of these are r²SCAN+rVV10's, unless a key names another method. An atom's number is its place in the cell, and a bonded neighbour is any atom within about 1.3 times the sum of the covalent radii, which at a saddle can be a mere contact. Energies count from the surface before the step, with any arriving gas far away. An imaginary wavenumber is from DFT's curvature along a direction that the optimiser's model gave, so its size is a lower limit. Stiff vibrations are the harmonic ones above 1300 cm⁻¹, of the atoms around the reacting bonds alone. Bader's charges are left out where their basins were doubtful, and on a slab with covalent bonds between like atoms, where their signs can mislead. Löwdin's are on another scale, and are too positive by the electrons that their orbitals miss, as their mean shows. A slab's gap and edges are those of the whole thin slab at its k-points, surface states and underside included, so they aren't the material's own. Those points omit Γ, so they can overstate even the slab's gap, and serve only to compare states. Where a molecule has no bound empty level, its LUMO is a state of its box. The dipole is the whole cell's, and is positive where its positive end is on top.", "in_order": [{"state": "the surface before the step", "is": "a minimum", "lengths_Å": {"Ge11–H159": 1.54}, "stiff_vibrations_per_cm": [2048, 2054], "bonded_neighbours_Å": {"Ge11": "H159 1.54, Ge23 2.45, Ge27 2.45, Ge12 2.50", "H159": "Ge11 1.54"}, "loewdin_charges_e": {"Ge11": 0.1, "H159": -0.02, "mean of all atoms": 0.03}, "gap_eV": {"r²SCAN+rVV10": 1.78, "HSE06-D3(BJ)": 2.17}, "band_edges_from_the_vacuum_eV": {"r²SCAN+rVV10": {"highest_filled": -5.12, "lowest_empty": -3.34}, "HSE06-D3(BJ)": {"highest_filled": -5.29, "lowest_empty": -3.12}}, "dipole_e_Å": 0.2}, {"state": "the arriving gas", "is": "a molecule of GeH₄", "lengths_Å": {"H163–H162": 2.48, "Ge161–H162": 1.52, "Ge161–H163": 1.52}, "stiff_vibrations_per_cm": [2165, 2175, 2176, 2176], "bonded_neighbours_Å": {"Ge161": "H162 1.52, H165 1.52, H164 1.52, H163 1.52", "H162": "Ge161 1.52", "H163": "Ge161 1.52"}, "loewdin_charges_e": {"Ge161": 0.39, "H162": -0.04, "H163": -0.04, "mean of all atoms": 0.04}, "homo_lumo_gap_eV": {"r²SCAN+rVV10": 8.5, "HSE06-D3(BJ)": 8.66}}, {"state": "the path's start", "is": "a minimum", "energy_eV": -0.21, "lengths_Å": {"Ge161–Ge11": 4.22, "Ge161–H159": 3.06, "H163–H162": 2.48, "Ge161–H162": 1.52, "Ge161–H163": 1.52, "Ge11–H159": 1.54}, "stiff_vibrations_per_cm": [2048, 2055, 2135, 2157, 2164, 2165], "bonded_neighbours_Å": {"Ge11": "H159 1.54, Ge27 2.45, Ge23 2.45, Ge12 2.49", "H159": "Ge11 1.54", "Ge161": "H163 1.52, H162 1.52, H165 1.52, H164 1.53", "H162": "Ge161 1.52", "H163": "Ge161 1.52"}, "loewdin_charges_e": {"Ge11": 0.1, "H159": -0.03, "Ge161": 0.35, "H162": -0.04, "H163": -0.04, "mean of all atoms": 0.03}, "gap_eV": {"r²SCAN+rVV10": 1.78, "HSE06-D3(BJ)": 2.17}, "dipole_e_Å": 0.21}, {"state": "saddle 1", "is": "a saddle", "energy_eV": 1.87, "lengths_Å": {"Ge161–Ge11": 4.68, "Ge161–H159": 3.66, "H163–H162": 1.27, "Ge161–H162": 1.56, "Ge161–H163": 1.7, "Ge11–H159": 1.54}, "angles_deg": {"H162–Ge161–Ge11": 68, "H163–Ge161–Ge11": 56, "H159–Ge11–Ge161": 41, "H162–Ge161–H159": 54, "H163–Ge161–H159": 42, "Ge11–H159–Ge161": 123, "Ge161–H162–H163": 73, "Ge161–H163–H162": 61}, "imaginary_wavenumber_per_cm": 1143, "stiff_vibrations_per_cm": [1585, 2046, 2052, 2054, 2092, 2126], "bonded_neighbours_Å": {"Ge11": "H159 1.54, Ge23 2.45, Ge27 2.45, Ge12 2.49", "H159": "Ge11 1.54", "Ge161": "H165 1.53, H164 1.53, H162 1.56, H163 1.70", "H162": "Ge161 1.56", "H163": "Ge161 1.70"}, "loewdin_charges_e": {"Ge11": 0.09, "H159": -0.03, "Ge161": 0.05, "H162": 0.09, "H163": 0.08, "mean of all atoms": 0.03}, "gap_eV": {"r²SCAN+rVV10": 1.78, "HSE06-D3(BJ)": 2.17}, "dipole_e_Å": 0.23}, {"state": "intermediate 1", "is": "a minimum", "energy_eV": 0.88, "lengths_Å": {"Ge161–Ge11": 5.56, "Ge161–H159": 4.91, "H163–H162": 0.74, "Ge161–H162": 3.86, "Ge161–H163": 3.67, "Ge11–H159": 1.54}, "other_bonds_since_the_reactants": "Ge6–Ge161 and H150–Ge161 formed"}, {"state": "intermediate 2", "is": "a minimum", "energy_eV": 1.08, "lengths_Å": {"Ge161–Ge11": 3.86, "Ge161–H159": 3.23, "H163–H162": 0.74, "Ge161–H162": 4.29, "Ge161–H163": 3.62, "Ge11–H159": 1.53}, "other_bonds_since_the_reactants": "Ge7–Ge161 and H151–Ge161 formed"}, {"state": "saddle 2", "is": "a saddle", "energy_eV": 1.48, "lengths_Å": {"Ge161–Ge11": 2.96, "Ge161–H159": 2.34, "H163–H162": 0.74, "Ge161–H162": 4.32, "Ge161–H163": 3.62, "Ge11–H159": 1.57}, "angles_deg": {"H162–Ge161–Ge11": 90, "H163–Ge161–Ge11": 93, "H159–Ge11–Ge161": 52, "H162–Ge161–H159": 60, "H163–Ge161–H159": 64, "Ge11–H159–Ge161": 97, "Ge161–H162–H163": 18, "Ge161–H163–H162": 159}, "imaginary_wavenumber_per_cm": 205, "stiff_vibrations_per_cm": [1835, 1848, 1925, 2057, 4403], "bonded_neighbours_Å": {"Ge11": "H159 1.57, Ge27 2.46, Ge23 2.47, Ge12 2.49, Ge161 2.96", "H159": "Ge11 1.57", "Ge161": "H164 1.57, H165 1.59, Ge7 2.96, Ge11 2.96", "H162": "H163 0.74", "H163": "H162 0.74"}, "loewdin_charges_e": {"Ge11": 0.12, "H159": -0.02, "Ge161": 0.13, "H162": 0.04, "H163": 0.04, "mean of all atoms": 0.03}, "gap_eV": {"r²SCAN+rVV10": 1.75, "HSE06-D3(BJ)": 2.15}, "dipole_e_Å": 0.04, "other_bonds_since_the_reactants": "Ge7–Ge161 formed"}, {"state": "intermediate 3", "is": "a minimum", "energy_eV": 1.04, "lengths_Å": {"Ge161–Ge11": 2.69, "Ge161–H159": 1.82, "H163–H162": 0.74, "Ge161–H162": 4.39, "Ge161–H163": 3.72, "Ge11–H159": 1.66}}, {"state": "saddle 3", "is": "a saddle", "energy_eV": 1.09, "lengths_Å": {"Ge161–Ge11": 2.51, "Ge161–H159": 1.72, "H163–H162": 0.75, "Ge161–H162": 4.24, "Ge161–H163": 3.51, "Ge11–H159": 1.87}, "angles_deg": {"H162–Ge161–Ge11": 73, "H163–Ge161–Ge11": 75, "H159–Ge11–Ge161": 43, "H162–Ge161–H159": 34, "H163–Ge161–H159": 35, "Ge11–H159–Ge161": 88, "Ge161–H162–H163": 9, "Ge161–H163–H162": 169}, "imaginary_wavenumber_per_cm": 294, "stiff_vibrations_per_cm": [1483, 1997, 2032, 2057, 4355], "bonded_neighbours_Å": {"Ge11": "H159 1.87, Ge23 2.47, Ge27 2.49, Ge12 2.50, Ge161 2.51", "H159": "Ge161 1.72, Ge11 1.87", "Ge161": "H165 1.55, H164 1.55, H159 1.72, Ge11 2.51", "H162": "H163 0.75", "H163": "H162 0.75"}, "loewdin_charges_e": {"Ge11": 0.13, "H159": 0.02, "Ge161": 0.03, "H162": 0.02, "H163": 0.04, "mean of all atoms": 0.03}, "gap_eV": {"r²SCAN+rVV10": 1.79, "HSE06-D3(BJ)": 2.18}, "dipole_e_Å": 0.07}, {"state": "the path's end", "is": "a minimum", "energy_eV": -0.48, "lengths_Å": {"Ge161–Ge11": 2.42, "Ge161–H159": 1.53, "H163–H162": 0.74, "Ge161–H162": 3.31, "Ge161–H163": 3.25, "Ge11–H159": 3.3}, "stiff_vibrations_per_cm": [2042, 2117, 2132, 2138, 4376], "bonded_neighbours_Å": {"Ge11": "Ge161 2.42, Ge23 2.45, Ge27 2.46, Ge12 2.50", "H159": "Ge161 1.53", "Ge161": "H159 1.53, H164 1.53, H165 1.53, Ge11 2.42", "H162": "H163 0.74", "H163": "H162 0.74"}, "loewdin_charges_e": {"Ge11": 0.01, "H159": -0.03, "Ge161": 0.28, "H162": 0.02, "H163": 0.03, "mean of all atoms": 0.03}, "gap_eV": {"r²SCAN+rVV10": 1.78, "HSE06-D3(BJ)": 2.17}, "dipole_e_Å": 0.2}, {"state": "the surface after the step", "is": "a minimum", "lengths_Å": {"Ge161–Ge11": 2.42, "Ge161–H159": 1.53, "Ge11–H159": 3.28}, "stiff_vibrations_per_cm": [2043, 2117, 2133, 2136], "bonded_neighbours_Å": {"Ge11": "Ge161 2.42, Ge23 2.45, Ge27 2.45, Ge12 2.50", "H159": "Ge161 1.53", "Ge161": "H159 1.53, H165 1.53, H164 1.53, Ge11 2.42"}, "loewdin_charges_e": {"Ge11": 0.01, "H159": -0.03, "Ge161": 0.28, "mean of all atoms": 0.03}, "gap_eV": {"r²SCAN+rVV10": 1.78, "HSE06-D3(BJ)": 2.17}, "band_edges_from_the_vacuum_eV": {"r²SCAN+rVV10": {"highest_filled": -5.11, "lowest_empty": -3.33}, "HSE06-D3(BJ)": {"highest_filled": -5.29, "lowest_empty": -3.12}}, "dipole_e_Å": 0.2}, {"state": "the leaving gas", "is": "a molecule of H₂", "lengths_Å": {"H163–H162": 0.74}, "stiff_vibrations_per_cm": [4429], "bonded_neighbours_Å": {"H162": "H163 0.74", "H163": "H162 0.74"}, "loewdin_charges_e": {"H162": 0.04, "H163": 0.04, "mean of all atoms": 0.04}, "homo_lumo_gap_eV": {"r²SCAN+rVV10": 10.91, "HSE06-D3(BJ)": 11.49}}]}, "structures": {"about": "Positions in Å of the reacting groups and the atoms that hold them, with the vacuum along +z. The slab is periodic in its plane, so two bonded atoms may be printed a cell apart. The minima and saddles are r²SCAN+rVV10's.", "the path's start": "Ge7 8.76 4.00 15.33; Ge11 8.77 8.01 15.33; Ge12 11.26 8.00 15.33; Ge23 8.12 6.00 14.08; Ge27 8.12 10.00 14.07; H159 8.26 8.02 16.78; Ge161 6.01 6.42 18.09; H162 7.27 5.81 18.69; H163 5.98 7.91 18.36; H164 5.99 6.18 16.58; H165 4.78 5.76 18.71", "saddle 1": "Ge7 8.77 3.99 15.33; Ge11 8.76 8.00 15.34; Ge12 11.26 8.00 15.33; Ge23 8.12 6.00 14.08; Ge27 8.12 10.00 14.07; H159 8.24 8.01 16.78; Ge161 5.79 5.59 18.02; H162 6.95 6.21 18.85; H163 6.29 7.18 18.36; H164 5.94 6.06 16.57; H165 4.47 6.10 18.60", "saddle 2": "Ge7 8.78 3.97 15.34; Ge11 8.78 8.04 15.34; Ge12 11.27 8.02 15.35; Ge23 8.10 6.00 14.11; Ge27 8.11 10.02 14.05; H159 8.23 8.20 16.80; Ge161 8.60 6.00 17.49; H162 5.51 8.33 19.40; H163 5.98 7.78 19.24; H164 7.05 6.00 17.19; H165 8.45 6.00 19.07", "saddle 3": "Ge7 8.75 3.99 15.34; Ge11 8.82 7.96 15.35; Ge12 11.31 8.02 15.32; Ge23 8.10 5.97 14.06; Ge27 8.12 9.99 14.10; H159 8.18 8.80 16.90; Ge161 8.44 7.33 17.74; H162 5.66 10.39 16.81; H163 6.14 9.89 17.08; H164 6.95 7.47 18.15; H165 9.22 8.25 18.71", "the path's end": "Ge7 8.75 4.00 15.33; Ge11 8.75 7.99 15.36; Ge12 11.25 8.00 15.32; Ge23 8.13 6.01 14.06; Ge27 8.12 10.00 14.09; H159 8.23 9.08 18.43; Ge161 7.99 7.79 17.64; H162 5.67 9.98 16.75; H163 6.23 10.43 16.95; H164 6.51 7.44 17.69; H165 8.79 6.67 18.30"}, "notes_on_the_results": {"doubts": ["Another proposed path, which might be lower, came to nothing in DFT. What stays took another site."]}, "run_times": ["relaxations with the learned potential PET-MAD and D3(BJ) (160 atoms): 31 s on 8 vCPUs (AMD EPYC).", "search for the step's paths with the learned potential PET-MAD and D3(BJ) (165 atoms): 4,883 s on 16 vCPUs (AMD EPYC).", "r²SCAN+rVV10 relaxation in our DFT code, with the learned potential PET-MAD choosing the steps, 5 runs (160 to 165 atoms): 110 to 221 s each on 16 vCPUs (AMD EPYC).", "r²SCAN+rVV10 single point in our DFT code, with a search for lower electronic states, 13 runs (160 to 165 atoms): 235 to 737 s each on 16 vCPUs (AMD EPYC, AMD EPYC 9755, Intel Xeon).", "r²SCAN+rVV10 relaxation of a molecule in our DFT code, with the learned potential PET-MAD choosing the steps, 2 runs (2 to 5 atoms): 18 to 30 s each on 8 vCPUs (AMD EPYC, AMD EPYC 9755).", "r²SCAN+rVV10 single point of a molecule in our DFT code, with a search for lower electronic states, 2 runs (2 to 5 atoms): 19 to 37 s each on 8 vCPUs (AMD EPYC, AMD EPYC 9755).", "r²SCAN+rVV10 search for saddles and their ends in our DFT code, with the learned potential PET-MAD choosing the steps (165 atoms): 9,382 s on 16 vCPUs (AMD EPYC).", "rev-vdW-DF2 single point of a molecule in our DFT code, with a search for lower electronic states, 2 runs (2 to 5 atoms): 11 to 21 s each on 8 vCPUs (AMD EPYC, Intel Xeon).", "RPBE single point of a molecule in our DFT code, with a search for lower electronic states, 2 runs (2 to 5 atoms): 6 to 11 s each on 8 vCPUs (AMD EPYC, Intel Xeon).", "HSE06-D3(BJ) single point of a molecule in our DFT code, with a search for lower electronic states, 2 runs (2 to 5 atoms): 16 to 22 s each on 8 vCPUs (AMD EPYC, Intel Xeon).", "ωB97M-V single point of a molecule in our DFT code, with a search for lower electronic states, 2 runs (2 to 5 atoms): 36 to 57 s each on 8 vCPUs (AMD EPYC, Intel Xeon).", "rev-vdW-DF2 single point in our DFT code, with a search for lower electronic states (160 atoms): 220 s on 16 vCPUs (AMD EPYC).", "RPBE single point in our DFT code, with a search for lower electronic states (160 atoms): 227 s on 16 vCPUs (AMD EPYC).", "HSE06-D3(BJ) single point in our DFT code, with a search for lower electronic states (160 atoms): 1,156 s on 32 vCPUs (Intel Xeon).", "ωB97M-V single point in our DFT code, with a search for lower electronic states (160 atoms): 4,392 s on 32 vCPUs (AMD EPYC).", "rev-vdW-DF2 single points on 6 structures in our DFT code, with a search for lower electronic states (165 atoms): 1,972 s on 16 vCPUs (Intel Xeon).", "RPBE single points on 6 structures in our DFT code, with a search for lower electronic states (165 atoms): 2,806 s on 16 vCPUs (AMD EPYC 9755).", "HSE06-D3(BJ) single points on 6 structures in our DFT code, with a search for lower electronic states (165 atoms): 7,202 s on 32 vCPUs (Intel Xeon).", "ωB97M-V single points on 6 structures in our DFT code, with a search for lower electronic states (165 atoms): 22,200 s on 32 vCPUs (AMD EPYC).", "r²SCAN+rVV10 force constants by finite differences in our DFT code, 7 runs (160 to 165 atoms): 995 to 6,789 s each on 16 vCPUs (AMD EPYC, AMD EPYC 9755, Intel Xeon).", "r²SCAN+rVV10 force constants by finite differences in our DFT code, 2 runs (2 to 5 atoms): 34 to 53 s each on 8 vCPUs (AMD EPYC, Intel Xeon)."]}